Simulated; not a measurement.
{"material": "A free film of zinc blende (F-43m) GaN with (110) faces, 10 layers of cations thick, in a 2×2 cell, at its crystal's own lattice, with 6 × (H2O taken up) on each face of the cell", "series": ["A free film of zinc blende (F-43m) GaN with (110) faces, 10 layers of cations thick, in a 2×2 cell, at its crystal's own lattice, with n × (H2O taken up) on each face of the cell. What changes is the number n.", "A free film of zinc blende (F-43m) GaN with (110) faces, 10 layers of cations thick, in a 2×2 cell, at its crystal's own lattice, with both faces ended alike. What changes is the ending.", "A free film of a compound in the phase zinc blende (F-43m) with (110) faces, 10 layers of cations thick, in a 2×2 cell, at its crystal's own lattice, with 6 × (H2O taken up) on each face of the cell. What changes is the compound."], "method": "Plane-wave PAW DFT in VASP 6.6.1, with static nuclei and a 600 eV cutoff, on a neutral periodic film of Ga40N40H24O12 with 14 Å of vacuum and a dipole correction. It was cut from the crystal's r²SCAN+rVV10 structure (indexed on a cell of 4.501, 4.501 and 4.501 Å at 90.0°, 90.0° and 90.0°), with a face of 6.365 × 9.002 Å at 90.0°. Energies are on a 3×1 k-mesh that is shifted off Γ. Levels are on a 3×2 one with Γ, which can miss a band's edge, and so are HSE06's energies, as differences from r²SCAN+rVV10's. One-shot HSE06 is HSE06's energy and levels on r²SCAN+rVV10's orbitals, without self-consistency. There is no vibrational energy, substrate or electrode. The learned potential PET-MAD, with an electrostatic term of ours, relaxed 1204 arrangements of a face on 1 cut of the crystal, with the inside held, and then 48 whole films. With its steps, r²SCAN+rVV10 relaxed 6 structures, and this is the lowest that keeps the phase. The others ended +0.04, +0.05, +0.10, +0.16 and +0.22 eV from it. No larger cell was searched, and no other phase unless the film fell into it. Its cations were cut only as they can be in the face's smallest cell. Every atom was free, with no symmetry. The other functionals' values are single points on that structure and on its crystal's. By our own marks, a film keeps its phase if at most a twentieth of its middle layers' bonds break, as few are new, and as vectors they lie within 0.35 Å of the crystal's on average. A bond that moves by over 1.2 Å counts as broken.", "known_errors": ["r²SCAN+rVV10's adsorption energies of water, with no vibrations, against 10 heats measured on oxides' powders: 39% off on average (our mark is 25%), and 10 are too large in size; the changes between them are 59% off (mark 50%), and 26 of 33 go the right way. This missed our marks.", "r²SCAN+rVV10's adsorption energies of water and ammonia, with no vibrations, against 6 from thermal desorption off single faces of TiO2 and MgO: 24% off on average (our mark is 25%), and 5 are too large in size; the changes between them are 40% off (mark 50%), and 6 of 6 go the right way. This met our marks.", "r²SCAN+rVV10's surface energies with water, against 7 measured on powders: 62% off on average (our mark is 25%), and 0 are too large in size; the changes between them are 92% off (mark 50%), and 13 of 17 go the right way. This missed our marks.", "The crystals' ionisation energies in HSE06, one-shot or self-consistent, against 9 from photoemission on oxides and GaN: 7% off on average (our mark is 10%), and 3 are too large in size; the changes between them are 71% off (mark 50%), and 24 of 27 go the right way. This missed our marks.", "A search with twice the effort, from another seed, found a lower form, by over 0.02 J/m², in 3 of 34 films with an ending or moved ions that keep their phase. The largest gain was 0.09 J/m², or 8% of their mean surface energy.", "The records give the forms so found, but a film with no such start may have missed as much.", "With hydrogen on the faces, the levels depend on which of several nearly tied arrangements is lowest. In 33 of our first 94 watered films with several forms, those within 0.1 eV of each other differed by over 0.5 eV in the vacuum's step, and by up to 1.9 eV, or 30% of an ionisation energy.", "In PBEsol, Quantum ESPRESSO's energies for each area differ from VASP's by 1.1% on average, in 82 of our bare films.", "On average over the 22 of our bare GaN films that had both, one-shot HSE06 differs from self-consistent HSE06 by 0.2% in the energy for each area, +0.15 eV (+2.4%) in the ionisation energy and -0.00 eV (-0.1%) in the gap."], "doubts": ["Some of these results are doubtful; see the notes after them."], "thickness_at_the_crystal's_density_nm": 1.59, "r²SCAN+rVV10_phase": "Of the 96 bonds that its middle has as cut, it has broken 0, and it has made 0 new. As vectors they lie 0.02 Å from the crystal's. The coordination there is 4.0. So it keeps its phase.", "energies": {"about": "The film's energy over that of its crystal and the gases, for the area of its two faces, so it's their mean. The cell takes up 12 H2O, as free molecules at 0 K.", "surface_energy_J_per_m2": {"r²SCAN+rVV10": -1.072, "r²SCAN": -1.095, "PBEsol": -1.005, "LDA": -1.391, "one-shot HSE06": -0.891}, "the_compound's_usual_phase": "wurtzite (P6₃mc)", "the_film's_energy_over_that_phase's_crystal_and_the_gases_meV_per_cation": {"r²SCAN+rVV10": -178.1, "r²SCAN": -182.0, "PBEsol": -167.9, "LDA": -237.4, "one-shot HSE06": -141.4}, "its_own_crystal's_part_of_that_meV_per_cation": {"r²SCAN+rVV10": 13.6, "r²SCAN": 13.8, "PBEsol": 11.9, "LDA": 11.4, "one-shot HSE06": 17.9}, "coverage": "10.47 × (H2O taken up) per nm²", "energy_of_the_change_from_the_bare_film_eV": {"for": "each (H2O taken up)", "r²SCAN+rVV10": -1.985, "r²SCAN": -1.862, "PBEsol": -1.754, "LDA": -2.094, "one-shot HSE06": -1.685, "methods_agree_on_the_sign": "yes"}}, "r²SCAN+rVV10_stress": {"about": "The film's stress beyond its crystal's, as the mean of its two faces. It's positive where a face would shrink, and x is along the cell's first axis.", "surface_stress_N_per_m": {"xx": 0.14, "yy": -0.33, "xy": 0.11}}, "levels_eV": {"the_top's_vacuum_over_the_bottom's": {"r²SCAN+rVV10": -0.01, "r²SCAN": -0.01, "PBEsol": -0.01, "LDA": -0.01}, "about_the_edges": "Against the vacuum beside each face. The film's own edges are its last filled and first empty levels, wherever in the film they lie. The crystal's edges are those of the bulk, placed by the mean potential at the middle layers' cations, so they leave out surface states and confinement.", "the_film's_own_edges": {"r²SCAN+rVV10": {"top": {"ionisation_energy": 5.23, "electron_affinity": 2.86}, "bottom": {"ionisation_energy": 5.24, "electron_affinity": 2.87}, "gap": 2.37}, "one-shot HSE06": {"top": {"ionisation_energy": 5.78, "electron_affinity": 2.55}, "bottom": {"ionisation_energy": 5.79, "electron_affinity": 2.56}, "gap": 3.23}}, "the_crystal's_edges": {"r²SCAN+rVV10": {"top": {"ionisation_energy": 5.19, "electron_affinity": 3.09}, "bottom": {"ionisation_energy": 5.2, "electron_affinity": 3.1}, "gap": 2.1}, "one-shot HSE06": {"top": {"ionisation_energy": 5.74, "electron_affinity": 2.78}, "bottom": {"ionisation_energy": 5.75, "electron_affinity": 2.78}, "gap": 2.96}}, "change_in_the_crystal's_ionisation_energy_from_the_bare_film_as_the_faces'_mean": {"r²SCAN+rVV10": -0.93, "one-shot HSE06": -0.94, "methods_agree_on_the_sign": "yes"}}, "r²SCAN+rVV10_structure": {"about": "Coordinations are Hoppe's effective ones, with their weighted bond lengths. An anion's charge is Bader's, with its hydrogens'. A face's anions are those down to 1.2 Å under its outer layer of cations.", "space_group_within_0.05_A": "P1", "its_cut_leaves_two_like_faces": true, "the_crystal": {"coordination": 4.0, "bond_A": 1.949, "bader_charge_e": 1.61, "anions": ["4 N on 4 cations at 1.95 Å, -1.61 e"]}, "layers_of_cations_from_the_top": {"coordination": [4.2, 4.0, 4.0, 4.0, 4.0, 4.0, 4.0, 4.0, 4.0, 4.2], "bond_A": [1.921, 1.933, 1.952, 1.947, 1.948, 1.948, 1.947, 1.952, 1.933, 1.921], "bader_charge_e": [1.78, 1.65, 1.61, 1.61, 1.61, 1.61, 1.61, 1.61, 1.65, 1.78]}, "spacings_between_them_A": [1.675, 1.55, 1.608, 1.578, 1.599, 1.578, 1.608, 1.55, 1.675], "their_changes_from_the_crystal's_percent": [5.3, -2.6, 1.1, -0.8, 0.5, -0.8, 1.1, -2.6, 5.3], "each_face's_anions_and_any_foreign_ones_inside": {"top": ["2 NH on 3 cations at 1.93 Å, -1.06 e", "1 NH3 on 0 cations, +0.04 e", "1 NH3 on 1 cation at 2.10 Å, +0.11 e", "2 O on 3 cations at 1.91 Å, -1.30 e", "4 OH on 1 cation at 1.85 Å, -0.68 e"], "bottom": ["2 NH on 3 cations at 1.93 Å, -1.06 e", "1 NH3 on 0 cations, +0.04 e", "1 NH3 on 1 cation at 2.10 Å, +0.11 e", "2 O on 3 cations at 1.91 Å, -1.30 e", "4 OH on 1 cation at 1.85 Å, -0.68 e"]}, "cell_A": [[6.365, 0.0, 0.0], [0.0, 9.002, 0.0], [0.0, 0.0, 36.6]], "fractional_positions": {"H": "0.1287 0.0352 0.8091; 0.9653 0.0038 0.7753; 0.1272 0.1480 0.7740; 0.2917 0.6740 0.7717; 0.0417 0.6817 0.7594; 0.2805 0.9359 0.7508; 0.1875 0.5289 0.7497; 0.8354 0.4041 0.7471; 0.4055 0.3533 0.7469; 0.6523 0.8679 0.7449; 0.9983 0.0623 0.7164; 0.4879 0.0586 0.7135; 0.2380 0.8085 0.2865; 0.7485 0.8125 0.2835; 0.4020 0.6174 0.2551; 0.5828 0.1574 0.2534; 0.1565 0.1031 0.2532; 0.9386 0.2782 0.2502; 0.0303 0.6857 0.2492; 0.7928 0.4311 0.2405; 0.0429 0.4235 0.2282; 0.8760 0.8972 0.2259; 0.7148 0.7526 0.2247; 0.8776 0.7838 0.1909", "N": "0.1128 0.0394 0.7815; 0.1868 0.6432 0.7523; 0.0010 0.1288 0.6938; 0.5038 0.1318 0.6918; 0.2490 0.8667 0.6542; 0.2503 0.3759 0.6526; 0.7520 0.3757 0.6524; 0.7490 0.8727 0.6517; 0.0009 0.1223 0.6091; 0.4994 0.1223 0.6084; 0.5000 0.6226 0.6082; 0.9998 0.6231 0.6074; 0.2502 0.8724 0.5657; 0.7500 0.3718 0.5654; 0.2500 0.3722 0.5652; 0.7502 0.8733 0.5649; 0.0002 0.1223 0.5218; 0.5002 0.6227 0.5217; 0.5000 0.1224 0.5215; 0.0001 0.6226 0.5212; 0.7501 0.3726 0.4786; 0.2500 0.8724 0.4786; 0.2502 0.3726 0.4784; 0.7503 0.8724 0.4781; 0.5002 0.6233 0.4350; 0.0001 0.1221 0.4348; 0.5001 0.1218 0.4347; 0.0003 0.6224 0.4342; 0.7499 0.3730 0.3926; 0.2501 0.3725 0.3918; 0.2496 0.8722 0.3916; 0.7510 0.8722 0.3908; 0.4992 0.6226 0.3482; 0.5021 0.1257 0.3477; 0.0005 0.1258 0.3474; 0.9992 0.6166 0.3458; 0.2540 0.8816 0.3082; 0.7511 0.8789 0.3062; 0.9378 0.3926 0.2476; 0.8620 0.7884 0.2185", "O": "0.2573 0.3397 0.7409; 0.7153 0.3468 0.7397; 0.7944 0.8356 0.7385; 0.3713 0.8970 0.7310; 0.5061 0.6302 0.6912; 0.0003 0.6331 0.6889; 0.7506 0.3828 0.3110; 0.2565 0.3801 0.3089; 0.1212 0.6470 0.2690; 0.5441 0.5850 0.2615; 0.4649 0.0970 0.2604; 0.0081 0.0895 0.2591", "Ga": "0.2587 0.7437 0.7022; 0.7503 0.2511 0.6959; 0.2529 0.2491 0.6957; 0.7539 0.7453 0.6943; 0.0025 0.9928 0.6521; 0.4958 0.9936 0.6516; 0.5011 0.4971 0.6512; 0.0013 0.4976 0.6501; 0.2496 0.7478 0.6097; 0.7500 0.2466 0.6089; 0.2505 0.2475 0.6088; 0.7499 0.7476 0.6082; 0.0007 0.9977 0.5654; 0.5001 0.4973 0.5650; 0.4997 0.9977 0.5650; 0.0000 0.4972 0.5645; 0.2500 0.7476 0.5221; 0.7501 0.2471 0.5219; 0.2502 0.2472 0.5218; 0.7503 0.7476 0.5216; 0.0003 0.9971 0.4783; 0.5002 0.4977 0.4783; 0.5000 0.9970 0.4782; 0.0001 0.4976 0.4778; 0.7500 0.2471 0.4355; 0.2497 0.7477 0.4351; 0.2501 0.2473 0.4351; 0.7507 0.7477 0.4346; 0.4999 0.4975 0.3918; 0.0007 0.9974 0.3913; 0.5001 0.9966 0.3911; 0.9997 0.4978 0.3902; 0.7515 0.2474 0.3499; 0.2512 0.2470 0.3488; 0.2461 0.7435 0.3484; 0.7528 0.7428 0.3479; 0.5042 0.4951 0.3057; 0.0031 0.9990 0.3043; 0.5004 0.0011 0.3042; 0.0090 0.4935 0.2977"}}, "notes_on_the_results": {"doubts": ["Some of its molecules are on no cation, and can turn at little cost, so its levels and the vacuum's step are those of just one of many nearly tied arrangements."]}, "run_times": ["a search of the faces with the learned potential PET-MAD, 5 runs (20 to 116 atoms): 64 to 1,387 s each on 16 vCPUs (AMD EPYC, Intel Xeon).", "relaxations with the learned potential PET-MAD (116 atoms): 95 s on 8 vCPUs (AMD EPYC).", "a film's PBEsol single point in Quantum ESPRESSO (20 atoms): 205 s on 16 vCPUs (AMD EPYC).", "a crystal's PBEsol single point in Quantum ESPRESSO (2 atoms): 15 s on 8 vCPUs (Intel Xeon)."]}